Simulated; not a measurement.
{"property": "capture of carriers at a defect's level", "host": "In₀.₅Ga₀.₅As, with In and Ga in alternate (001) planes (the real alloy is mostly random)", "formula": "InGaAs2", "space_group": "P-4m2", "defect": "Cu on a site of Ga", "symbol": "Cu_Ga", "level": "(-1/-2)", "series": ["Capture at the levels of Cu_Ga in In₀.₅Ga₀.₅As, with In and Ga in alternate (001) planes (the real alloy is mostly random)", "Capture at the (-1/-2) level of Cu_Ga in In₀.₅Ga₀.₅As, with In and Ga in alternate (001) planes (the real alloy is mostly random), alone and with a neighbouring defect", "Capture at the (-1/-2) level of defects on a site of Ga in In₀.₅Ga₀.₅As, with In and Ga in alternate (001) planes (the real alloy is mostly random)", "Capture at the (-1/-2) level of Cu on a cation's site, in several hosts"], "method": "Every value is calculated by DFT, and not measured, in our plane-wave PAW DFT code. Each is under its method's name: the screened hybrid HSE06; DD-r²SCAN, which is r²SCAN with a share of 1/ε∞ = 0.086 of unscreened exact exchange; the middle-range hybrid HISS; or plain r²SCAN, whose gap is too narrow. The cell has 216 sites, on r²SCAN's lattice, with one mean-value k-point and smooth cutoffs centred on 360 eV (HSE06 and HISS) and 450 eV (DD-r²SCAN and r²SCAN). The defect's runs and the band edges take large frozen cores for As. Each charge's start came from a search of many sites, shapes and spins in r²SCAN and HSE06. HSE06 relaxed those starts. To find two states that a downhill path joins, one charge's structure is then given the other charge and relaxed. Each method relaxed both states at those spins, and followed each along the line through the minima, with closed shells kept unpolarised. Lower electronic states were searched for at both minima's structures, and not at the other points. The points take a looser SCF tolerance than the default, which moved a test's energy by under 0.2 meV. Where the carrier leaves its orbital on the defect, the difference of the two curves is extended as a straight line. Levels have Kumagai and Oba's correction (Phys. Rev. B 89, 195205), and count from that method's own band edges. The ions beyond the cell are added, as a second vibration that a point charge displaces, to the relaxation energies, Huang–Rhys factors, light, barriers and cross-sections. Cross-sections follow Alkauskas, Yan and Van de Walle (Phys. Rev. B 90, 075202), on each method's anharmonic curves. All take HSE06's electron–phonon coupling with the bands within 26 meV of the edge, uncorrected for the cell's charge, and a point charge's Sommerfeld factor at HSE06's harmonic mean mass. That analysis is by our own code. There is no spin–orbit coupling, dispersion term, vibrational entropy or narrowing of the gap by vibrations.", "lab_check": {"result": "This kind missed most of the marks that were set before it was compared with measurements. Only its levels passed. The figures are HSE06's, mostly for Si, Ge and GaN, and no gate oxide or silicon nitride was checked.", "levels": "Passed in HSE06 and DD-r²SCAN, and missed in the other two. 55 of 57 were found, and missed by 0.13 eV on average (10% of the gap), and by up to 0.67. DD-r²SCAN's missed by 0.13, HISS's by 0.18 and r²SCAN's by 0.28. Differences within a host missed by 0.14 eV, which is 90% of their mean size, though those over 0.2 eV had the right sign in 93% of pairs. The only three in oxides (Ga₂O₃ and ZnO) were all about 0.4 eV too shallow (34 to 71% of their depth). HSE06's gaps of GaN and AlN are 8% too narrow, and the other hybrids' 5 to 16% too wide. Oxides' gaps may be further off.", "relaxation_energies": "Missed. 20 were too large by 0.17 eV on average (53% of the measured mean), as an offset and not a factor, and the other hybrids' were larger still. In GaN about 0.07 eV of that comes from how the measured ones are defined. Changes within a host were good to 28%, and those over 0.1 eV had the right sign in 96% of pairs. Ten phonon energies were 37% too low, largely as they leave out the ions beyond the cell.", "light": "Missed. All 16 energies were too low, by 0.45 eV on average (17%; DD-r²SCAN's missed by 12% and HISS's by 11%) and by up to 1.3 in ZnO, though changes over 0.2 eV within a host all had the right sign. Ten widths in GaN were within 11% on average, but their order was unreliable.", "cross_sections": "Missed badly. 30 of 44 got a value. The 16 that release under three times their relaxation energy were off by a median factor of 10, and by up to 10⁵. The other 14 were off by a median factor of about 6,000, and by up to 10¹⁰ or more, nearly all too low, as were all 7 at attractive centres.", "barriers": "Missed. The cross-sections' own had a value for only 11, which missed by 0.02 eV on average, or as much as their size. Of the 16 classical barriers on the curves, 8 were under 0.1 eV, and the rest were 0.12 to 2.3 eV. So a high barrier or a small cross-section here doesn't show that the real capture is slow."}, "known_error": "A random sample, of 69 levels of 25 defects, was repeated in HSE06 in a cell about twice as large, at one k-point. In gaps over 2 eV the levels moved by 0.3% of the gap on average, the relaxation energies by 1.5% of their mean and the barriers by 5% of theirs. In narrower gaps those were 1.3%, 7% and 27%, the last mostly in a few cases. Cross-sections typically moved under twofold, but at worst by over 10⁵ (in Ge). By the later, fuller set of those repeats, about one in nine distances between the minima, and one in seven Huang–Rhys factors, moved by 10% or more. Searching 26 crossings in all coordinates changed their barriers by about 20% of their mean, and lowered 5 by over 0.1 eV. In a small cell, VASP's HSE06 repeated 172 sums of the two relaxation energies to 0.3% of their mean in the wider gaps, and to 0.5% in the narrower. In one more it ended in another electronic state, and was 55% higher. A barrier that rests on an extended curve is rough. Searching 47 defects again, with three times the random moves, found a state that was over 0.1 eV lower at 5 of their 154 stable charges (3%), all in oxides.", "definitions": "Q is the mass-weighted distance along the straight line from the higher charge's minimum (x = 0) to the lower's (x = 1). A charge's relaxation energy is its energy at the other's structure above its own minimum. Its phonon energy is from the cell's curvature along Q about that minimum, and its Huang–Rhys factor counts the phonons in its relaxation. A barrier on the curves is the least classical energy at which the two states meet, with the carrier at its band's edge. Tunnelling or a crossing off the line can make a real activation energy far lower, and a repulsive centre's field adds to it. Marcus's is (released − λ)²/4λ, for the mean relaxation energy λ, where the two are within twofold. A capture is inverted if it releases more than the final charge's relaxation energy. Light's energies are vertical ones, between the level and that band's edge. They're given where they lie in the gap and both charges keep the carrier on the defect, and don't show that it glows. A width is at half height, for a Gaussian. It takes one vibration along the line for all those in the cell, and so is narrower than they would give wherever soft and stiff ones both take part. A cross-section is for direct capture by many phonons alone, into one final structure, and is the coefficient over √(3kT/m), with the density-of-states mass. It leaves out capture through excited or hydrogen-like states, other vibrations, Auger capture and light, so a real one can be far larger. The carrier is taken to be in its band, though many oxides trap holes by themselves. A host's atom between the sites, with an empty site beside it, has sometimes just swung aside by about 1 Å, with its bonds whole. A small v is a vacancy.", "notes_with_values_in_HSE06_unless_they_name_another_method": ["Some of these results are doubtful; see the notes after them."], "band_gap_eV": {"HSE06": 0.63, "DD-r²SCAN": 0.65, "HISS": 0.95, "r²SCAN": 0.3}, "level_above_valence_band_eV": {"HSE06": 0.46, "DD-r²SCAN": 0.53, "HISS": 0.53, "r²SCAN": 0.38}, "distance_between_the_minima_u½Å": {"HSE06": 2.27, "DD-r²SCAN": 2.13, "HISS": 2.21, "r²SCAN": 1.9}, "longest_move_of_an_atom_Å": {"HSE06": 0.07, "DD-r²SCAN": 0.07, "HISS": 0.07, "r²SCAN": 0.06}, "part_of_each_relaxation_energy_from_ions_beyond_the_cell_eV": 0.02, "states": [{"charge": -1, "net_spin_μB": 1, "structure_in_HSE06": "One Cu lies on a 4-fold site of Ga, with 4 As at 2.42 to 2.43 Å.", "relaxation_energy_eV": {"HSE06": 0.09, "DD-r²SCAN": 0.08, "HISS": 0.1, "r²SCAN": 0.07}, "phonon_energy_meV": {"HSE06": 11, "DD-r²SCAN": 11, "HISS": 12, "r²SCAN": 11}, "Huang_Rhys_factor": {"HSE06": 7.2, "DD-r²SCAN": 6.5, "HISS": 7.6, "r²SCAN": 5.1}}, {"charge": -2, "net_spin_μB": 0, "structure_in_HSE06": "One Cu lies on a 4-fold site of Ga, with 4 As at 2.41 Å.", "relaxation_energy_eV": {"HSE06": 0.1, "DD-r²SCAN": 0.09, "HISS": 0.11, "r²SCAN": 0.07}, "phonon_energy_meV": {"HSE06": 11, "DD-r²SCAN": 12, "HISS": 12, "r²SCAN": 11}, "Huang_Rhys_factor": {"HSE06": 7.5, "DD-r²SCAN": 6.8, "HISS": 7.7, "r²SCAN": 5.4}}], "electron_capture": {"reaction": "Cu_Ga(-1) + e⁻ → Cu_Ga(-2)", "centre": "repulsive", "energy_released_eV": {"HSE06": 0.17, "DD-r²SCAN": 0.12, "HISS": 0.42, "r²SCAN": -0.08}, "barrier_rests_on_an_extended_curve_in": "r²SCAN", "barrier_on_the_curves_eV": {"HSE06": 0.01, "DD-r²SCAN": 0.0, "HISS": 0.23, "r²SCAN": 0.08}, "Marcus's_barrier_eV": {"HSE06": 0.01, "DD-r²SCAN": 0.0, "HISS": 0.24, "r²SCAN": 0.08}, "emitted_light_eV": {"HSE06": 0.07, "HISS": 0.31}, "its_width_at_0_K_eV": {"HISS": 0.1}, "absorbed_light_that_frees_the_carrier_eV": {"HSE06": 0.26, "DD-r²SCAN": 0.21, "HISS": 0.52}, "doubts_on_the_cross_section": "The coupling along the line is very weak, as it is where symmetry forbids it, so other vibrations, or a band just past the edge, may carry the capture. The coupling is that of one of several orbitals of nearly the same energy, so the carrier's own may differ.", "direct_multiphonon_cross_section_at_300_K_cm²": {"HSE06": 1.1e-19, "DD-r²SCAN": 1.1e-19, "HISS": 2e-22, "r²SCAN": 2.7e-22}, "its_range_among_the_hybrids_in_decades": 2.7, "in_HSE06": {"coupling_eV_per_u½Å": 0.0001, "coupling_taken_at": "Cu_Ga(-2)", "Sommerfeld_factor_at_300_K": 0.34, "coefficient_at_300_K_cm³_per_s": 6.6e-12, "cross_section_cm²": {"150 K": 8.5e-20, "450 K": 1.1e-19}, "its_activation_energy_near_300_K_eV": 0.0}}, "hole_capture": {"reaction": "Cu_Ga(-2) + h⁺ → Cu_Ga(-1)", "centre": "attractive", "energy_released_eV": {"HSE06": 0.46, "DD-r²SCAN": 0.53, "HISS": 0.53, "r²SCAN": 0.38}, "barrier_rests_on_an_extended_curve_in": "HSE06, DD-r²SCAN, HISS and r²SCAN", "barrier_on_the_curves_eV": {"HSE06": 0.4, "DD-r²SCAN": 0.63, "HISS": 0.46, "r²SCAN": 0.4}, "Marcus's_barrier_eV": {"HSE06": 0.36, "DD-r²SCAN": 0.56, "HISS": 0.43, "r²SCAN": 0.34}, "emitted_light_eV": {"HSE06": 0.37, "DD-r²SCAN": 0.44, "HISS": 0.42}, "its_width_at_0_K_eV": {"HSE06": 0.09, "DD-r²SCAN": 0.08, "HISS": 0.09}, "absorbed_light_that_frees_the_carrier_eV": {"HSE06": 0.56, "DD-r²SCAN": 0.62, "HISS": 0.63}, "doubts_on_the_cross_section": "In HSE06 the capture releases over three times its relaxation energy, where one vibration gives far too little, and other routes usually take over. An attractive centre often captures much faster through its hydrogen-like states.", "direct_multiphonon_cross_section_at_300_K_cm²": {"HSE06": 4.7e-20, "DD-r²SCAN": 2.6e-22, "HISS": 7.8e-21, "r²SCAN": 1e-19}, "its_range_among_the_hybrids_in_decades": 2.3, "in_HSE06": {"coupling_eV_per_u½Å": 0.0015, "coupling_taken_at": "Cu_Ga(-1)", "Sommerfeld_factor_at_300_K": 6.9, "coefficient_at_300_K_cm³_per_s": 8.3e-13, "cross_section_cm²": {"150 K": 5.6e-22, "450 K": 6.6e-19}, "its_activation_energy_near_300_K_eV": 0.18}}, "agreement_between_methods": {"the_level_lies": {"in the gap's upper half": "HSE06, DD-r²SCAN and HISS", "outside the gap": "r²SCAN"}, "the_lower_barrier_on_the_curves_is": {"the electron's": "HSE06, DD-r²SCAN, HISS and r²SCAN"}, "the_electron's_capture_is": {"inverted": "HSE06, DD-r²SCAN and HISS", "not inverted": "r²SCAN"}, "the_hole's_capture_is": {"inverted": "HSE06, DD-r²SCAN, HISS and r²SCAN"}, "range_of_λ_among_the_hybrids_as_percent_of_its_mean": 19}, "atoms_in_HSE06": {"orbital_that_takes_the_carrier": "By Löwdin's projections at x = 0.5 and one k-point, which can make like atoms differ, it has 20% on Cu1 (mostly d), 15% on As3 (mostly p), 9% on As2 (mostly p) and 9% on As1 (mostly p), and 12% on the half of the atoms that is furthest from the defect.", "bonds_and_near_distances_that_change_most_Å_from_-1_to_-2": ["As1–In1 2.613 → 2.581", "As3–In4 2.612 → 2.581", "As2–In2 2.613 → 2.581", "As3–In3 2.612 → 2.581", "As4–Cu1 2.426 → 2.406", "In5–As1 2.602 → 2.583"], "columns": "atom | place at x = 0, in Å from the defect's middle | move to x = 1, in Å | moments at x = 0 and 1, in μB | Bader charges likewise", "nearest_atoms": ["Cu1 | 0.00 0.00 0.00 | 0.00 0.00 0.01 | 0.26 0.00 | 0.28 0.20", "As1 | 2.07 -0.01 -1.25 | -0.04 0.02 -0.04 | 0.08 0.00 | -0.73 -0.73", "As2 | -2.07 -0.01 -1.25 | 0.04 0.02 -0.04 | 0.08 0.00 | -0.73 -0.73", "As3 | 0.00 -2.07 1.27 | 0.00 0.04 0.05 | 0.13 0.00 | -0.70 -0.73", "As4 | 0.00 2.06 1.28 | 0.00 -0.04 0.03 | 0.04 0.00 | -0.74 -0.72", "In1 | 2.08 2.03 -2.88 | 0.02 -0.01 -0.03 | 0.02 0.00 | 0.82 0.82", "In2 | -2.08 2.03 -2.88 | -0.02 -0.01 -0.03 | 0.02 0.00 | 0.82 0.82", "In3 | 2.04 -2.06 2.90 | -0.02 -0.03 0.03 | 0.02 0.00 | 0.82 0.82", "In4 | -2.04 -2.06 2.90 | 0.02 -0.03 0.03 | 0.02 0.00 | 0.82 0.82", "In5 | 2.09 -2.03 -2.90 | 0.01 0.02 -0.01 | 0.01 0.00 | 0.82 0.82", "Ga1 | 0.00 -4.18 0.02 | 0.00 0.06 0.05 | 0.00 0.00 | 0.81 0.80", "Ga2 | 4.18 0.00 -0.03 | -0.05 0.00 -0.03 | 0.00 0.00 | 0.81 0.81"]}, "curves_in_HSE06": {"columns": "x | Q in u½Å | the cell's energy in eV above its own minimum, of Cu_Ga(-1) | of Cu_Ga(-2). Brackets mark a point that the curve leaves out, as one charge's electrons are changing their state there or before it, and a dash one that wasn't obtained.", "points": ["-5.87 | -13.29 | 2.590 | 3.471", "-4.28 | -9.70 | 1.395 | 2.098", "-2.80 | -6.35 | 0.600 | 1.105", "-1.37 | -3.09 | 0.142 | 0.434", "0.00 | 0.00 | 0.000 | 0.078", "0.25 | 0.57 | 0.005 | 0.044", "0.50 | 1.13 | 0.019 | 0.020", "0.75 | 1.70 | 0.042 | 0.005", "1.00 | 2.27 | 0.074 | 0.000", "2.33 | 5.29 | (0.329) | 0.140", "3.76 | 8.51 | – | 0.600", "5.21 | 11.81 | – | 1.397", "6.76 | 15.32 | – | 2.594"]}, "host_crystal": {"primitive_cell_Å": ["4.1530 0.0000 0.0000", "0.0000 4.1530 0.0000", "0.0000 0.0000 5.9224"], "supercell_matrix": [[3, -3, 0], [3, 3, 0], [0, 0, 3]], "nearest_image_Å": 17.6, "means_over_directions_in_HSE06": {"optical_permittivity": 11.64, "static_permittivity": 14.2, "mean_longitudinal_optical_phonon_meV": 32}, "masses_of_one_band_and_valley_in_HSE06": {"electron": {"density_of_states": 0.037, "harmonic_mean": 0.037}, "hole": {"density_of_states": 0.45, "harmonic_mean": 0.088}}}, "notes_on_the_results": {"notes_with_values_in_HSE06_unless_they_name_another_method": ["In r²SCAN the level lies outside the gap, so one of the two charges would give up its carrier to a band.", "In this host bonds that should be equal can come out slightly unequal. "]}, "run_times": ["HSE06 relaxation and search for lower electronic states in our DFT code, 3 runs (216 atoms): 37 to 64 s each on one H100.", "HSE06 in our DFT code: both charges' relaxations, the points of both curves, and the searches for lower electronic states (216 atoms): 418 s on one H100.", "HSE06 relaxation of the perfect supercell, and band edges in the primitive cell, in our DFT code (216 atoms): 20 s on one H100.", "HSE06 electron–phonon couplings with the band edges in our DFT code (216 atoms): 315 s on one H100.", "DD-r²SCAN in our DFT code: both charges' relaxations, the points of both curves, and the searches for lower electronic states (216 atoms): 525 s on one H100.", "DD-r²SCAN relaxation of the perfect supercell, and band edges in the primitive cell, in our DFT code (216 atoms): 20 s on one H100.", "HISS in our DFT code: both charges' relaxations, the points of both curves, and the searches for lower electronic states (216 atoms): 491 s on one H100.", "HISS relaxation of the perfect supercell, and band edges in the primitive cell, in our DFT code (216 atoms): 32 s on one H100.", "r²SCAN in our DFT code: both charges' relaxations, the points of both curves, and the searches for lower electronic states (216 atoms): 2,716 s on 32 vCPUs (AMD EPYC 9755).", "r²SCAN relaxation of the perfect supercell, and band edges in the primitive cell, in our DFT code (216 atoms): 93 s on 32 vCPUs (AMD EPYC 9755)."]}